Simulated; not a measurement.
{"formula": "GaAl2P3", "space_group": "Cc", "property": "point defect", "of": {"defect": "Si on Ga's site"}, "method": {"name": "HSE06 supercell at one k-point, with the atoms held where r²SCAN left them after a search in PBEsol, and corrected for its size", "program": "VASP 6.6.1, with our DFT code for the band gap and the permittivities, and pydefect 0.10.1 for the correction", "known_error": "Twenty donors' levels were 0.13 eV from measured ones on average, but the eight deeper than 0.1 eV were 0.3 off and the worst 1.2."}, "notes": ["Charges from +1 to −1 were calculated, in a supercell of 48 atoms whose images lie 10.2 Å apart. There, at one mean-value k-point, away from Γ, VASP relaxed twelve defect structures with PBEsol, and then, with r²SCAN, the best at each charge that the defect held. A relaxation stops, often at its first step in the second functional, once it is predicted to gain under 4 meV more in the first or 8 meV in the second, and that gain is counted. One that runs out of steps may have up to 50 meV left. The size correction (after Kumagai and Oba) uses a static permittivity of 10.1.", "Only the nearest neighbours are listed, so longer bonds may be left out.", "A shallow level's depth isn't the hybrid's own, since the model takes its mass and permittivity from the study in r²SCAN.", "The remaining notes are on the crystal's structure and ground state.", "The gap in r²SCAN is typically 20 to 30% too narrow, by our tests."], "caution": "Some of these results are doubtful; see the notes after them.", "structure": {"cell": {"a": 6.702, "b": 11.606, "c": 6.701, "beta": 109.48}, "sites": [["Ga", "4a", 0, 0.083, 0], ["Al", "4a", 0.0002, 0.2499, 0.5001], ["Al", "4a", 0.4996, 0.0834, 0.5], ["P", "4a", 0.3749, 0.4168, 0.1252], ["P", "4a", 0.3752, 0.2503, 0.6251], ["P", "4a", 0.3749, 0.0834, 0.125]], "relaxed_in": "r²SCAN", "starting_structure": "a calculated one from the Alexandria database"}, "values": {"host_band_gap_eV": 2.29, "stable_charges": [1, 0], "transition_levels": [{"charges": "+1/0", "above_valence_band_eV": 2.24, "below_conduction_band_eV": 0.05, "kind": "shallow donor"}]}, "ground_state": {"method": "r²SCAN", "program": "our DFT code", "energy_above_hull_meV_per_atom": 3, "magnetic_order": "none"}, "notes_on_the_results": {"notes": ["VASP then ran HSE06 on three of the defect's structures and on the perfect cell, with the atoms held. Those are the states that were stable in r²SCAN or might become so, and the hybrid hasn't tested any other charge. The valence-band top is the perfect cell's highest level, moved by r²SCAN's step from its k-point to the true top, and the gap of 2.3 eV is HSE06's by our DFT code.", "As the Fermi level rises through the gap, the defect's charge goes from +1 to 0. (+1/0) is shallow: no deeper state of its electron was found, and a hydrogen-like model with a calculated band mass of 0.35 free-electron masses binds it by roughly 0.047 eV. No negative state was found to be stable in the gap (though the crossing (+1/−1) lies only 0.14 eV inside the conduction band).", "Counting from the valence-band top, the study from r²SCAN's energies, in the same gap, has (+1/0) shallow, about 0.047 eV from the conduction-band bottom by a hydrogen-like model.", "At a charge of +1, it has 4 P at 2.28 Å, where Ga had 4 P at 2.37 Å.", "In HSE06 some of the charge is in a band at a charge of 0, so that state is left out.", "These further numbers aren't settled. A state at a charge of 0 isn't counted, since some of the charge is in a band. If it is counted, then by HSE06's own states, at +1, 0 and −1, (+1/0) lies 0.02 eV below the conduction-band bottom. The energy of so spread an electron depends on the cell. At its one k-point, the perfect crystal's lowest empty level lies 0.43 eV above the conduction-band bottom, and the electron gains up to 0.13 eV by exchange with itself."]}, "run_times": {"this_property": ["Our DFT code, r²SCAN single point (12 atoms, 36 k-points): 8 s on 4 vCPUs (AMD EPYC).", "Our DFT code, HSE06 single point with band energies (12 atoms, 36 k-points, bands at 2 k-points): 63 s on 16 vCPUs (AMD EPYC).", "Our DFT code, r²SCAN single point with band energies (12 atoms, 84 k-points, bands at 4 k-points): 11 s on 4 vCPUs (AMD EPYC).", "Our DFT code, r²SCAN DFPT Γ-point phonons, permittivity and Born charges with their ground state (12 atoms, 4×4×4 k-mesh, 6×6×6 k-mesh for the density and further k-points of its own for the field's response): 83 s on 16 vCPUs (AMD EPYC).", "pydefect, finite-size charge corrections, 13 runs: 1 to 3 s each on 4 vCPUs, summing to 25 s.", "Its runs, timed or not, include those on the perfect crystal, and the semilocal search for the defect's structures."]}}